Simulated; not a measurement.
{"formula": "Ti2VW", "space_group": "F-43m", "property": "Bader charges", "method": {"name": "r²SCAN, with Bader's analysis of the density", "program": "our DFT code", "known_error": "In our tests on over 100 crystals, our DFT code's and VASP's mean charges of an element differed by 0.01 e in the median, and by about 0.3 e at most, in perchlorates, where our DFT code's match a calculation with all the electrons."}, "notes": ["A Bader charge is not an oxidation state: in a salt it's usually smaller, and in an alloy it also counts how the atoms share the space.", "Our own script averages the atoms' charges, and gives any maximum of the density on a bond between two like atoms of a non-metal or metalloid to those atoms.", "Electrons between the atoms, as in an electride, count as an atom's unless the density has a maximum there.", "The values leave out spin–orbit coupling.", "The remaining notes are on the crystal's structure and ground state.", "r²SCAN can give a metal moments that are too large, or that the real one lacks, and can choose the wrong order."], "values": {"mean_charges_e": {"Ti": 0.95, "V": 0.31, "W": -2.21}, "mean_basin_volumes_Å3": {"Ti": 11.4, "V": 13.3, "W": 26.8}}, "structure": {"cell": {"a": 6.315}, "sites": [["Ti", "4a", 0, 0, 0], ["Ti", "4c", 0.25, 0.25, 0.25], ["V", "4b", 0.5, 0.5, 0.5], ["W", "4d", 0.75, 0.75, 0.75]], "relaxed_in": "r²SCAN", "starting_structure": "a calculated one from the Open Quantum Materials Database"}, "ground_state": {"method": "r²SCAN", "program": "our DFT code", "energy_above_hull_meV_per_atom": 75, "magnetic_order": "ferromagnetic"}, "run_times": {"this_property": ["Our DFT code, r²SCAN single point with Bader charges (4 atoms, 15×15×15 k-mesh, spin-polarised): 1.8 min on 4 vCPUs (Intel Xeon)."]}}